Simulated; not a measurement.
{"formula": "Mn(OH)2", "space_group": "P-3m1", "property": "effective masses", "method": {"name": "r²SCAN+U+rVV10 without spin–orbit coupling or phonons, as the bare bands' conductivity masses, averaged over each edge's carriers at 300 K", "program": "The DFT code and BoltzTraP2 26.3.1"}, "notes": ["A carrier's mass is the harmonic mean over directions.", "The distance to the next band is the least at one k-point, among the states within 0.1 eV of the edge.", "The masses are averaged over magnetic domains.", "The moments are held in their order, which a real crystal may have lost at 300 K. Another order, even of nearly the same energy, can halve or double a heavy mass.", "The magnetic cell is 4 times as large as the crystal's primitive cell. That folds the bands, so the next band can be the same one, brought from another wavevector.", "These masses can depend strongly on the U, and with the same U two codes differed by a quarter in one of our tests. Real carriers in such a crystal may hop as small polarons, which are left out.", "The remaining notes are on the crystal's structure and ground state.", "In our tests on oxides of divalent Mn or Ni, the gap in r²SCAN with a U was mostly too narrow, by up to 1.8 eV.", "r²SCAN+U+rVV10 can choose the wrong magnetic order, or give one to a crystal that really has none."], "caution": "Some of these results are doubtful; see the notes after them.", "structure": {"cell": {"a": 3.316, "c": 4.593}, "sites": [["Mn", "1a", 0, 0, 0], ["O", "2d", "1/3", "2/3", 0.2344], ["H", "2d", "1/3", "2/3", 0.4444]], "relaxed_in": "r²SCAN+U+rVV10 (U = 1.7 eV on Mn)", "starting_structure": "a calculated one from the Materials Project"}, "values": {"electron_mass_mₑ": 0.42, "electron_masses_by_direction_mₑ": {"in the ab plane": 0.4, "along c": 0.49}, "electron_density_of_states_mass_mₑ": 0.42, "effective_density_of_conduction_states_at_300_K_per_cm3": 6.8e+18, "distance_to_the_next_conduction_band_of_its_spin_eV": 2.18, "hole_mass_mₑ": 14, "hole_masses_by_direction_mₑ": {"in the ab plane": 11, "along c": 31}, "hole_density_of_states_mass_mₑ": 23, "effective_density_of_valence_states_at_300_K_per_cm3": 2.9e+21, "distance_to_the_next_valence_band_of_its_spin_eV": 0.0}, "ground_state": {"method": "r²SCAN+U+rVV10", "program": "dft", "energy_above_hull_meV_per_atom": 0, "magnetic_order": "antiferromagnetic"}, "notes_on_the_results": {"on_the_method": {"known_error": "We have no test on magnets or on bands as narrow as its holes', whose masses depend strongly on the functional and the U, and whose real carriers often hop as small polarons."}}, "run_times": {"this_property": ["r²SCAN+U+rVV10 single point with band energies, 6 runs (20 atoms, 288 k-points, spin-polarised): from 12 s (bands at 1 k-point) to 30 s (bands at 320 k-points) on 16 vCPUs (AMD EPYC), summing to 2.1 min.", "BoltzTraP2, band interpolation and Boltzmann transport (20 atoms, 10 bands, 586 irreducible k-points): 8 s on 4 vCPUs (AMD EPYC).", "Together these used 34 vCPU-minutes."]}}